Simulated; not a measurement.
{"formula": "LuScO3", "space_group": "Pnma", "property": "dielectric response", "method": {"name": "r²SCAN perturbation theory, at 0 K", "program": "dft", "known_error": "In our tests against measurements, in r²SCAN, electronic permittivities under 5, in transition metals' compounds, were typically 10% off (4 crystals), and static ones from 20 to 40 were 16% off (20, mostly measured at room temperature)."}, "notes": ["The indices and the reflectance, at normal incidence, hold well below the gap and above the vibrations, and the polarisability is by Clausius and Mossotti's relation. A single permittivity is a mean over directions, and the single index and the reflectance follow from the mean electronic permittivity. The principal indices are listed lowest first, and the birefringence is their spread.", "Tensors have x along a and y in the plane of a and b, and a Born tensor is that of the atom at its site's listed position, with a row for each direction of the field. An element's sites are numbered in the structure's order.", "The listed frequencies are harmonic, at Γ and transverse, with each degenerate set given once. Stability away from Γ wasn't calculated.", "The remaining notes are on the crystal's structure and ground state.", "The gap in r²SCAN is typically 20 to 30% too narrow, by our tests."], "values": {"static_permittivity": 29.1, "electronic_permittivity": 4.39, "ionic_permittivity": 24.7, "refractive_index": 2.09, "principal_refractive_indices": [2.058, 2.111, 2.112], "birefringence": 0.054, "reflectance_below_the_gap": 0.125, "electronic_polarisability_Å3_per_formula_unit": 7.53, "static_permittivity_tensor": [[20.9, 0, 0], [0, 43.3, 0], [0, 0, 23.1]], "electronic_permittivity_tensor": [[4.46, 0, 0], [0, 4.24, 0], [0, 0, 4.46]], "born_charges_e": [{"site": "Lu", "mean": 3.7, "tensor": [[3.91, 0, 0.12], [0, 3.32, 0], [0.21, 0, 3.87]]}, {"site": "Sc", "mean": 4.0, "tensor": [[4.1, -0.1, 0.08], [-0.16, 3.86, 0.08], [0.18, 0.3, 4.03]]}, {"site": "O1", "mean": -2.55, "tensor": [[-2.16, 0, -0.48], [0, -2.86, 0], [-0.41, 0, -2.63]]}, {"site": "O2", "mean": -2.57, "tensor": [[-2.92, 0.23, 0.39], [0.22, -2.16, 0.04], [0.37, 0.01, -2.63]]}], "infrared_active_frequencies_cm-1": [90, 92, 109, 174, 190, 196, 240, 269, 290, 293, 295, 343, 350, 352, 379, 383, 399, 449, 459, 463, 483, 515, 523, 564, 579], "permittivity_that_each_adds": [9.9, 0.53, 0.48, 2.77, 0.02, 1.55, 0.6, 1.77, 0.31, 0.07, 1.36, 1.36, 0.33, 0.0, 0.25, 0.9, 0.94, 0.7, 0.48, 0.03, 0.02, 0.16, 0.0, 0.13, 0.03], "other_optical_frequencies_cm-1": [73, 90, 104, 105, 111, 124, 148, 156, 210, 217, 249, 258, 292, 327, 329, 340, 364, 389, 403, 421, 450, 461, 474, 480, 491, 504, 527, 528, 561, 594, 671, 676], "highest_polar_longitudinal_frequency_cm-1": 711}, "structure": {"cell": {"a": 5.647, "b": 7.896, "c": 5.338}, "sites": [["Lu", "4c", 0.0639, 0.25, 0.4772], ["Sc", "4a", 0, 0, 0], ["O", "4c", 0.4362, 0.25, 0.6392], ["O", "8d", 0.1922, 0.5729, 0.6887]], "relaxed_in": "r²SCAN", "starting_structure": "a calculated one from the Materials Project"}, "ground_state": {"method": "r²SCAN", "program": "dft", "energy_above_hull_meV_per_atom": 43, "magnetic_order": "none"}, "notes_on_the_results": {"notes": ["Of the 24.7 that the ions add to the mean permittivity, 9.90 comes from the vibration at 90 cm⁻¹ (kinetic energy 75% O and 16% Lu) and 2.77 from that at 174 cm⁻¹ (53% O, 28% Lu and 19% Sc). The polar vibrations' mean frequency, weighted by what each adds and taken over inverse squares, is 126 cm⁻¹.", "The lowest optical vibration's kinetic energy is 64% Lu and 29% O, and the highest one's 100% O.", "The structure's symmetry forbids piezoelectricity."]}, "run_times": {"this_property": ["r²SCAN DFPT Γ-point phonons, permittivity and Born charges with their ground state (20 atoms, 36 k-points, further k-points of its own for the field's response): 43 s on 16 vCPUs (AMD EPYC)."]}}